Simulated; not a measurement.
{"step": "AlBr2* → AlBr* + Br*", "face": "Mo(321)", "about": "Part of a network of reactions for the thermal atomic layer deposition of Mo on itself. The slab was cut from the crystal at rev-vdW-DF2's lattice (a = 3.149 Å), and is 8.2 Å thick, with its lowest 45% of atoms held. It has narrow (110) terraces, between close-packed steps. In rev-vdW-DF2's tests of this slab with Cl, CO and an adatom, a finer k-mesh than the energies' moved an energy of adsorption by up to 0.02 eV (0.9%), a wider cell (where the site was the same) by 0.010 eV (0.5%), and more held layers by 0.007 eV (0.4%), where the percentages are of those energies' mean size.", "method": "Plane-wave PAW DFT in our DFT code. rev-vdW-DF2 made the structures and vibrations, from starts that learned potentials proposed, and r²SCAN+rVV10, optB88-vdW and RPBE are single points on those structures. optB88-vdW is close kin to rev-vdW-DF2, so their agreement shows little, and RPBE has no dispersion, so it binds large fragments too weakly. A star marks what is adsorbed. Each fragment is alone in its cell on a clean face, where a film that grows is crowded and rough. Energies are electronic, with no zero-point energy unless they say so. The slab is Mo66, with its lowest 30 atoms held, in a cell of 1.11 nm² by 25 Å, with a dipole correction. Its k-mesh is 2×2 shifted for structures and 3×3 for energies, which are extrapolated from a Gaussian smearing of 0.2 eV. Each energy had a search for lower electronic states. rev-vdW-DF2's also tested for a magnet, and the other methods have spin only where it found one. Wavenumbers are with the slab held still, so by the reduced mass the stretch of a bond to one of its atoms is too low, by up to about half where that atom is much the lighter. Reactants and products are each at their lowest found, and apart, from runs that aren't among those timed here. Atoms count as bonded within 1.22 times the sum of their covalent radii plus 0.1 Å, and hollows of different stacking aren't told apart.", "search": "The learned potential PET-MAD began 18 scans and 40 guesses with the bonds half made, and refined the lowest, which it also tried at 24 other places. Another learned potential climbed from 32 copies of the lowest tops. DFT tried 2 of the lowest paths, and a lower one may exist. Moves between sites and conformers are taken to be faster than the step. One calculator jumped between all these structures, which is the likely cause of any warning on its trajectory's energy.", "known_errors": ["Against 15 barriers of small molecules on Ru, Rh, Ir and NiAl, derived from measurements (three are those of functionals that match molecular beams, one of them RPBE), the mean absolute error was 0.41 eV (46% of the mean size) in rev-vdW-DF2, 0.50 (55%) in r²SCAN+rVV10, 0.35 (39%) in optB88-vdW and 0.16 (18%) in RPBE. On average rev-vdW-DF2 put the 7 from the gas 0.56 eV (77%) too low, the 5 splittings on the surface 0.29 eV (31%) too low and the 3 recombinations 0.28 eV (22%) too high. In rev-vdW-DF2, 29 differences between them of over 0.2 eV (0.87 on average) were 58% off, and 86% had the right sign. So rev-vdW-DF2 missed our pass mark (0.2 eV and 25%, with differences under 50% off and 85% right in sign). RPBE met it. Trends between faces are barely tested. No measured case had a halogen, a precursor or a large ligand, or was on Mo or a silicide.", "In all 26 whole reactions that were checked against tabulated enthalpies (of metal halides, carbonyls and RuO₄), all four methods put the way from the gaseous precursor to the film too far uphill, by a mean 1.6 to 1.9 eV a molecule (47% to 57% of the mean size). Their spread doesn't show this error, and how it's shared among the steps is unknown.", "A random 162 steps were searched again on PET-MAD alone, about three times as hard and from another seed. In rev-vdW-DF2 its top was over 0.1 eV lower (about 14% of a typical barrier) in 24, and that much higher in 11. Only 10 of the lower ones were converged saddles that lead to the products, and those were at most 0.5 eV lower.", "As a test of the program alone, VASP made r²SCAN+rVV10 single points on the same structures for 1099 steps of smaller fragments without spin. Its barriers differed from our DFT code's by a mean 0.004 eV (0.6% of their mean size), and by at most 0.03."], "outcome": "On the lowest proposed path DFT found no saddle, and its start relaxed straight to the products. The top is no stationary point: DFT relaxed it with its reacting coordinates held where PET-MAD's path was highest, and with springs on any other bond within the adsorbate that was about to part.", "rates": {"about": "By transition-state theory, at kT/h over the highest in free energy of the top and the two sides, with no tunnelling, diffusion or count of equivalent paths. Where two fragments meet, a constant is per site, and is to be multiplied by both coverages. The adsorbate's atoms vibrate harmonically on a rigid slab, with imaginary modes and those under 50 cm⁻¹ raised to that, which understates the entropy of what is loosely bound.", "°C": [200, 300, 400], "backward": {"rev-vdW-DF2_zero_point_change_to_the_top_eV": -0.01, "rev-vdW-DF2_prefactor_over_the_top_at_300_°C_per_s": "3.4e+12", "log10_rate_constant_per_s": {"rev-vdW-DF2": [3.9, 5.5, 6.5], "r²SCAN+rVV10": [3.3, 4.9, 6.1], "optB88-vdW": [3.7, 5.3, 6.4], "RPBE": [3.2, 4.9, 6.0], "range": [0.7, 0.6, 0.5], "range_without_RPBE": [0.6, 0.6, 0.4]}}}, "in_rev-vdW-DF2": {"apart": {"AlBr*": "Al to 6 Mo; Br to 2 Mo", "Br*": "Br to 2 Mo"}, "along_the_path": {"top": {"eV_against_the_top_on_the_structures_mesh": 0.0, "parting_Al1–Br2_Å": 2.78, "bonded": "Al to 6 Mo; Br to 2 Mo (×2)"}, "after": {"eV_against_the_top_on_the_structures_mesh": -0.8, "parting_Al1–Br2_Å": 5.03, "bonded": "Al to 6 Mo; Br to 2 Mo (×2)"}}, "at_the_top": {"bonds_to_the_slab_Å": {"Al1–Mo(s)": [2.54, 2.62, 2.77, 2.87, 3.08, 3.15], "Br2–Mo(s)": [2.78, 2.79], "Br3–Mo(s)": [2.76, 2.82]}, "own_bonds_Å": {"Al1–Br2": 2.78, "Al1–Br3": 2.55}, "bader_charge_e": -0.24, "bader_charges_e": {"Al1": 1.03, "Br2": -0.61, "Br3": -0.66}, "work_function_eV": {"clean": 4.45, "with_it": 4.36}, "d_band_centre_of_the_bonded_atoms_when_clean_eV": -0.19, "largest_move_of_a_slab_atom_Å": 0.11, "wavenumbers_cm-1": "45i 50 54 61 119 131 141 265 323", "structure_Å": "Al1 0.00 0.00 0.77; Br2 2.04 1.42 2.01; Br3 -1.58 -1.12 2.41; Mo(s) 0.99 -1.63 -1.38; Mo(s) -1.07 0.26 -1.52; Mo(s) -0.10 2.68 -0.75; Mo(s) 2.01 0.80 -0.72; Mo(s) -3.03 -0.51 0.07; Mo(s) -1.02 -2.48 0.07; Mo(s) 2.84 3.23 0.05"}}, "notes": ["AlBr2* has no energy, as it relaxed to Al* + 2 Br*."], "run_times": ["a search for a fragment's poses with the learned potential PET-MAD (69 atoms): 293 s on 16 vCPUs (AMD EPYC).", "a search for a step's saddles with the learned potential PET-MAD (69 atoms): 375 s on 16 vCPUs (Intel Xeon).", "rev-vdW-DF2 search for a saddle and its ends in our DFT code, with the learned potential PET-MAD choosing the steps, 2 runs (69 atoms): 363 to 3,980 s each on 16 vCPUs (AMD EPYC, Intel Xeon).", "rev-vdW-DF2 relaxation of a slab in our DFT code (66 atoms): 29 s on 16 vCPUs (AMD EPYC).", "rev-vdW-DF2 single point on a slab in our DFT code, with a search for lower electronic states, 3 runs (66 to 69 atoms): 16 to 300 s each on 16 vCPUs (AMD EPYC).", "r²SCAN+rVV10 single point on a slab in our DFT code, with a search for lower electronic states, 2 runs (66 to 69 atoms): 117 to 172 s each on 16 vCPUs (AMD EPYC).", "optB88-vdW single point on a slab in our DFT code, with a search for lower electronic states, 2 runs (66 to 69 atoms): 36 to 67 s each on 16 vCPUs (AMD EPYC, Intel Xeon).", "RPBE single point on a slab in our DFT code, with a search for lower electronic states, 2 runs (66 to 69 atoms): 34 to 114 s each on 16 vCPUs (AMD EPYC, Intel Xeon).", "searches for saddles and their ends with a learned potential, and not DFT (69 atoms): 24 s on one shared H100.", "rev-vdW-DF2 force constants of an adsorbate by finite differences in our DFT code (69 atoms): 285 s on 16 vCPUs (Intel Xeon)."]}